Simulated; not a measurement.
{"conductor": "Al (fcc)", "grain_boundary": "asymmetric 35.4° boundary (1 -4 1)/(-11 -4 5) (Σ27)", "series": ["Asymmetric high-angle grain boundaries in Al (fcc)", "The asymmetric 35.4° boundary (1 -4 1)/(-11 -4 5) (Σ27) in cubic conductors"], "method_of_the_energies": "Plane-wave PAW DFT in our DFT code, at 0 K, without vibrations or spin–orbit coupling. The periodic cell has 203 atoms, and two boundaries about 16 Å apart, which an inversion makes alike. r²SCAN relaxed its atoms (to 0.015 eV/Å, on a coarser mesh, and without the program's test for saddles) and its third vector. The energies are single points on a mesh of 246 k-points in the whole zone, in 3 layers along the normal, with a Gaussian smearing of 0.15 eV extrapolated to none, and with the search for lower electronic states on. Those in PBEsol and RPBE are on r²SCAN's structures, scaled evenly to each method's own bulk volume. The plane waves fade out smoothly around 450 eV in r²SCAN, 450 eV in PBEsol and 450 eV in RPBE. The boundary's energy is the excess over the perfect crystal, on the same k-points in the plane, so that much of their error cancels.", "method_of_the_resistance": "Landauer transmission at zero bias between two semi-infinite perfect crystals, from plane-wave PAW DFT in our DFT code, in r²SCAN, PBEsol and LAK (the meta-GGA of Lebeda, Aschebrock and Kümmel), all on one structure. The junction's potential comes from a slab of 295 atoms, with about 15 Å or more of each crystal, k-points that span 38 Å or more, a Gaussian smearing of 0.1 eV and no search for lower electronic states. Each crystal's potential comes from a bulk run of its own. The plane waves fade out smoothly around 300 eV in r²SCAN, 300 eV in PBEsol and 570 eV in LAK. The conductance per area, G, is averaged over the electrons' energies at 300 K, with the atoms at rest, and is summed over 50 inequivalent k-points in r²SCAN, on a fixed mesh of 12×8. With G₁ and G₂ the perfect crystals' ballistic conductances, the specific resistance is 1/G − (1/G₁ + 1/G₂)/2, a formula that takes the arriving electrons' directions to be randomised. 1 fΩ m² is 10⁻¹⁵ Ω m². The junction is one boundary of the periodic cell, cut midway to the next on each side, and not relaxed again. The program's second, refined self-consistent run was left out.", "structure_found_by": "Learned potentials only proposed the structures. 2 independent searches, and one more from their best, made 2,280 trials on the learned NEP89 and PET-MAD-XS, many with annealing, that varied the grains' slide and the boundary's number of atoms. The learned PET-MAD ranked the best. r²SCAN relaxed 5 candidates, and this is the lowest that ended soundly, as the relaxation's mesh ranked them. No larger repeat was tried, and the search kept the boundary to a layer about 10 Å thick.", "tests": "These tests began from our usual meshes, which have a single layer of k-points along the normal. We tested one randomly drawn high-angle boundary in each of nine conductors, in r²SCAN. Grains about 1.7 times as thick changed the energy by at most 3%. Outside MoSi2, they changed the resistance by 4% in Cu and by under 2% in the rest. In six, 18 Å of each crystal in place of 11, and a finer sum over k-points, each changed the resistance by under 1%. MoSi2's changed by 7% with a longer slab and by 2% with a finer sum. Searches twice as long, from other seeds, changed the energy by at most 1.9% for eight boundaries in elemental metals and eight in compounds, but two of their resistances by 5 and 9%. For one boundary each in CoAl, RhAl, IrAl, NiSi and NiSi2, 22 Å of each crystal in place of 15 changed the resistance by at most 0.4%, though a crystal's potential had strayed by up to 0.5 eV. On 15 ordered grain boundaries in 11 conductors, 25 Å of each crystal in the slab changed the resistance by at most 0.5%. As a second code, SIESTA with TBtrans repeated 21 of our smaller general boundaries and faults in PBEsol, on the same structures and by the same formula. Of those, 9 had guests, and all were drawn at random. Our DFT code's whole resistance differed from SIESTA's by a median 0.9%, and by at most 19%.", "lab_check": "This method missed its lab check. As a share of what measured polycrystals show for each boundary crossed, which is itself uncertain by up to twofold, the median resistance of three to five clean general boundaries was about 110% in Al, 30% in Cu and 30% in Ni. Against less certain measurements it was about 110% in Ag, 50% in Au and 90% in Mo. In Zn the search gave too few boundaries to compare. Earlier studies by this method missed too, as real boundaries in bulk metals resisted more than the calculated ones. These energies haven't been compared with measurements.", "geometry": {"chosen": "At random, from the boundaries with unlike planes on the two sides that fit a small periodic cell, are turned by over 15° and lie over 10° from a symmetric one, leaving out those near Σ3 to Σ11. It stands for a general boundary, but isn't a draw from a real film's.", "lower grain": {"plane": "(1 -4 1)", "along_x": "[1 0 -1]"}, "upper grain": {"plane": "(-11 -4 5)", "along_x": "[1 -4 -1]"}, "disorientation_deg": 35.4, "that_smallest_equivalent_rotation's_axis_from_the_boundary's_normal_deg": 18, "sigma": 27, "largest_strain_of_either_grain_in_the_plane_percent": 0.0, "r²SCAN_lattice_constants_A": [3.995, 3.995, 3.995]}, "energy_J_m2": {"r²SCAN": 0.7, "PBEsol": 0.59, "RPBE": 0.52}, "resistance": {"r²SCAN": {"specific_resistance_fOhm_m2": 0.353, "conductance_per_fOhm_m2": 0.9537, "perfect_crystal's_ballistic_conductance_per_fOhm_m2": {"lower grain": 1.45, "upper grain": 1.42}, "percent_of_channels_reflected": {"lower grain": 34.5, "upper grain": 32.8}, "percent_that_must_reflect_for_want_of_a_channel_at_the_same_wavevector_of_this_cell": {"lower grain": 6.0, "upper grain": 4.0}, "change_in_the_resistance_on_every_other_k_point_percent": 2.4}, "PBEsol": {"specific_resistance_fOhm_m2": 0.31, "conductance_per_fOhm_m2": 1.032, "perfect_crystal's_ballistic_conductance_per_fOhm_m2": {"lower grain": 1.53, "upper grain": 1.51}, "percent_of_channels_reflected": {"lower grain": 32.5, "upper grain": 31.5}, "percent_that_must_reflect_for_want_of_a_channel_at_the_same_wavevector_of_this_cell": {"lower grain": 6.0, "upper grain": 5.0}, "change_in_the_resistance_on_every_other_k_point_percent": 2.7}, "LAK": {"specific_resistance_fOhm_m2": 0.363, "conductance_per_fOhm_m2": 0.9325, "perfect_crystal's_ballistic_conductance_per_fOhm_m2": {"lower grain": 1.43, "upper grain": 1.39}, "percent_of_channels_reflected": {"lower grain": 34.7, "upper grain": 32.9}, "percent_that_must_reflect_for_want_of_a_channel_at_the_same_wavevector_of_this_cell": {"lower grain": 6.0, "upper grain": 4.0}, "change_in_the_resistance_on_every_other_k_point_percent": 2.6}}, "its_range_across_methods_as_percent_of_their_mean": 15.2, "resistivity_that_one_such_boundary_across_a_line_every_10_nm_would_add_uOhm_cm": {"r²SCAN": 3.53, "PBEsol": 3.1, "LAK": 3.63}, "resistance_over_that_of_a_wall_that_scatters_every_electron_at_random": {"r²SCAN": 0.51, "PBEsol": 0.47, "LAK": 0.51}, "copper_by_the_same_methods": {"of": "the same boundary", "specific_resistance_fOhm_m2": {"r²SCAN": 0.167, "PBEsol": 0.168, "LAK": 0.171}, "this_one's_over_that": {"r²SCAN": 2.1, "PBEsol": 1.8, "LAK": 2.1}}, "another_form_of_this_boundary": {"about": "In r²SCAN, the next form, as the relaxation's mesh ranked them.", "energy_J_m2": 0.71, "specific_resistance_fOhm_m2": 0.353}, "the_boundary": {"about": "In r²SCAN, against the perfect crystal with as many atoms. An atom is disturbed if its dozen or so nearest neighbours lie, as a root mean square, over 0.28 Å from their places on either side.", "repeat's_area_A2": 101.5, "excess_volume_A3_per_A2": 0.44, "disturbed_atoms_per_nm2": 35.5, "thickness_of_their_layer_A": 6.9, "change_in_pairs_within_3.41_A_per_nm2": {"Al–Al": -18.7}, "shortest_distances_A": {"Al–Al": {"here": 2.57, "in_the_bulk": 2.82}}, "roomiest_hole's_distance_to_its_atoms_A": {"here": 2.23, "in_the_bulk": 2.0}}, "structure": {"repeat_in_the_plane_A": [[8.4739, 0.0, 0.0], [2.8246, 11.984, 0.0]], "lower_crystal": {"fills_the_heights_below_A": -0.235, "vectors_A": [[-2.8246, 0.0, 0.0], [0.0, -11.984, 0.0], [1.4123, -4.6604, 0.4708]], "atoms_A": [["Al", 5.649, 0.0, 0.0]]}, "atoms_between_A": [["Al", 5.646, 0.001, -0.007], ["Al", 0.0, 0.0, 0.0], ["Al", 2.828, -0.001, 0.007], ["Al", 9.883, 7.317, 0.469], ["Al", 4.23, 7.318, 0.47], ["Al", 7.064, 7.313, 0.473], ["Al", 5.649, 2.678, 0.954], ["Al", 8.479, 2.676, 0.962], ["Al", 2.829, 2.675, 0.963], ["Al", 4.232, 9.976, 1.39], ["Al", 7.063, 9.969, 1.39], ["Al", 9.879, 9.975, 1.391], ["Al", 5.647, 5.328, 1.894], ["Al", 2.823, 5.32, 1.899], ["Al", 8.485, 5.327, 1.902], ["Al", 7.05, 0.667, 2.338], ["Al", 4.246, 0.673, 2.34], ["Al", 1.414, 0.669, 2.345], ["Al", 2.81, 7.971, 2.826], ["Al", 5.642, 7.976, 2.827], ["Al", 8.49, 7.982, 2.854], ["Al", 7.054, 3.337, 3.311], ["Al", 1.426, 3.343, 3.347], ["Al", 4.25, 3.349, 3.352], ["Al", 5.655, 10.638, 3.713], ["Al", 2.799, 10.626, 3.727], ["Al", 8.457, 10.638, 3.736], ["Al", 7.09, 5.981, 4.245], ["Al", 4.224, 5.973, 4.266], ["Al", 1.438, 5.983, 4.305], ["Al", 8.45, 1.328, 4.659], ["Al", 2.866, 1.342, 4.672], ["Al", 5.646, 1.334, 4.725], ["Al", 4.182, 8.63, 5.16], ["Al", 7.062, 8.662, 5.175], ["Al", 9.91, 8.614, 5.298], ["Al", 8.463, 3.993, 5.685], ["Al", 5.68, 3.991, 5.771], ["Al", 2.868, 4.027, 5.799], ["Al", 4.227, 11.297, 5.968], ["Al", 9.816, 11.244, 6.034], ["Al", 7.025, 11.352, 6.115], ["Al", 5.667, 6.669, 6.474], ["Al", 8.523, 6.655, 6.662], ["Al", 2.849, 6.637, 6.825], ["Al", 1.484, 1.927, 6.906], ["Al", 7.107, 1.953, 7.061], ["Al", 4.296, 2.001, 7.197], ["Al", 5.471, 9.435, 7.407], ["Al", 8.332, 9.331, 7.551], ["Al", 2.781, 11.743, 8.149], ["Al", 1.176, 4.459, 8.158], ["Al", 4.354, 4.546, 8.364], ["Al", 8.452, 11.886, 8.49], ["Al", 2.518, 8.988, 8.549], ["Al", 2.904, 0.071, 8.621], ["Al", 6.995, 5.759, 8.621], ["Al", 4.78, 7.336, 8.862], ["Al", 7.075, 3.275, 9.423], ["Al", 0.994, 1.925, 9.433], ["Al", 2.466, 6.361, 9.682], ["Al", 8.66, 7.861, 9.77], ["Al", 6.417, 9.541, 9.911], ["Al", 4.739, 2.139, 10.151], ["Al", 3.946, 10.939, 10.314], ["Al", 7.251, 0.649, 10.456], ["Al", 2.588, 3.792, 10.587], ["Al", 8.625, 5.234, 10.784], ["Al", 6.302, 6.857, 11.028], ["Al", 3.912, 8.379, 11.165], ["Al", 10.01, 9.922, 11.195], ["Al", 7.686, 11.54, 11.306], ["Al", 2.53, 1.071, 11.526], ["Al", 8.609, 2.656, 11.836], ["Al", 6.216, 4.169, 11.863], ["Al", 3.937, 5.728, 12.025], ["Al", 10.035, 7.272, 12.209], ["Al", 7.717, 8.845, 12.32], ["Al", 5.391, 10.376, 12.535], ["Al", 3.003, 11.93, 12.721], ["Al", 6.242, 1.522, 12.84], ["Al", 3.925, 3.054, 12.944], ["Al", 1.585, 4.619, 13.149], ["Al", 7.698, 6.159, 13.317], ["Al", 5.343, 7.734, 13.492], ["Al", 2.97, 9.284, 13.621], ["Al", 9.096, 10.836, 13.751], ["Al", 3.929, 0.395, 13.921], ["Al", 1.584, 1.945, 14.095], ["Al", 7.673, 3.514, 14.27], ["Al", 5.333, 5.058, 14.411], ["Al", 2.988, 6.61, 14.553], ["Al", 9.101, 8.166, 14.719], ["Al", 6.766, 9.715, 14.878], ["Al", 4.406, 11.267, 15.044], ["Al", 7.686, 0.847, 15.193], ["Al", 5.324, 2.399, 15.356], ["Al", 2.983, 3.942, 15.494], ["Al", 9.108, 5.498, 15.67], ["Al", 6.757, 7.056, 15.833], ["Al", 4.397, 8.606, 15.977], ["Al", 10.513, 10.167, 16.13], ["Al", 8.161, 11.718, 16.29]], "upper_crystal": {"fills_the_heights_above_A": 16.372, "vectors_A": [[8.4739, 0.0, 0.0], [2.8246, 11.984, 0.0], [-2.3539, 1.5535, 0.1569]], "atoms_A": [["Al", 2.985, 1.284, 16.45]]}}, "run_times": ["r²SCAN relaxation of the bulk, in our DFT code (1 atoms): 5 s on 16 vCPUs (AMD EPYC).", "search for the boundary's low forms, on the learned potentials NEP89, PET-MAD-XS and PET-MAD, 3 runs: 1,860 to 2,006 s each on 32 vCPUs (AMD EPYC, Intel Xeon).", "r²SCAN relaxation of a form of the boundary, in our DFT code, 5 runs (192 to 203 atoms): 16 to 21 s each on one H100.", "r²SCAN single points of the grains' perfect crystals, in our DFT code (1 atoms): 7 s on one H100.", "r²SCAN single point of the bicrystal, in our DFT code, 2 runs (201 to 203 atoms): 58 to 67 s each on one H100.", "r²SCAN single points of the grains' perfect crystals, in our DFT code (1 atoms): 211 s on 16 vCPUs (Intel Xeon).", "PBEsol relaxation of the bulk, in our DFT code (1 atoms): 5 s on 16 vCPUs (AMD EPYC).", "PBEsol single point of the bicrystal, in our DFT code (203 atoms): 50 s on one H100.", "PBEsol single points of the grains' perfect crystals, in our DFT code (1 atoms): 59 s on 16 vCPUs (Intel Xeon 6975P-C).", "RPBE relaxation of the bulk, in our DFT code (1 atoms): 6 s on 16 vCPUs (AMD EPYC).", "RPBE single point of the bicrystal, in our DFT code (203 atoms): 51 s on one H100.", "RPBE single points of the grains' perfect crystals, in our DFT code (1 atoms): 55 s on 16 vCPUs (AMD EPYC).", "r²SCAN transmission in our DFT code, 2 runs (294 to 295 atoms): 54 to 62 s each on one H100.", "PBEsol transmission in our DFT code (295 atoms): 59 s on one H100.", "LAK transmission in our DFT code (295 atoms): 125 s on one H100."]}